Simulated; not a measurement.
{"series": "The ions of MoH(CO)ₙ, in the gas", "what_changes": "the number of CO ligands, n", "about": "These values are gathered from the members' own records, and the series may have further members that aren't given here. A pair of members is compared in the methods that have both. The methods disagree on it if two put it in opposite orders, each by more than any stated margin, and it's otherwise too close to tell if one is within that margin. Signs are counted likewise. A percentage is null where the mean size is within the margin. Agreement between methods doesn't show that they're right.", "quantities": [{"quantity": "the vertical ionisation energy, in eV", "methods_and_checks": ["Single points in PySCF, in a triple-zeta basis with diffuse functions (quadruple zeta for CCSD(T)), on ωB97X-D3(BJ) structures, with a shared spin–orbit shift and, unless the value is vertical, zero-point energy. A member may never have been made. The check that follows covers only the members that are marked as within it. On 24 measured vertical ionisation energies of transition metals' compounds (d⁰ and d¹⁰ halides and oxides, metallocenes and two carbonyls), ωB97M-V is off by a mean of 0.22 eV (2.3%), which passes the limit of 5% that was set beforehand, as do its trends."], "members": [{"member": "MoH", "ωB97M-V": 7.49, "PBE0-D3(BJ)": 7.72, "r²SCAN-D4": 7.92, "B2GP-PLYP-D3(BJ)": 7.57, "CCSD(T)": 7.65}, {"member": "MoH(CO)", "ωB97M-V": 7.83, "PBE0-D3(BJ)": 8.04, "r²SCAN-D4": 8.21, "B2GP-PLYP-D3(BJ)": 7.91, "CCSD(T)": 8.0}, {"member": "MoH(CO)2", "ωB97M-V": 7.75, "PBE0-D3(BJ)": 7.89, "r²SCAN-D4": 7.93, "B2GP-PLYP-D3(BJ)": 8.0, "CCSD(T)": 7.9}, {"member": "MoH(CO)3", "ωB97M-V": 8.07, "PBE0-D3(BJ)": 8.27, "r²SCAN-D4": 8.32, "B2GP-PLYP-D3(BJ)": 8.25, "CCSD(T)": 8.1}, {"member": "MoH(CO)4", "note": "In ωB97M-V, MoH(CO)4⁺ at the neutral's structure is a mixture of spins (⟨S²⟩ is 0.23, against 0.00 for a pure singlet), and no energy is corrected for that.", "ωB97M-V": 7.78, "PBE0-D3(BJ)": 8.08, "r²SCAN-D4": 8.19, "B2GP-PLYP-D3(BJ)": 8.08, "CCSD(T)": 7.92}, {"member": "MoH(CO)5", "note": "In ωB97M-V, MoH(CO)5⁺ at the neutral's structure is a mixture of spins (⟨S²⟩ is 0.32, against 0.00 for a pure singlet), and no energy is corrected for that.", "ωB97M-V": 8.11, "PBE0-D3(BJ)": 8.37, "r²SCAN-D4": 8.46, "B2GP-PLYP-D3(BJ)": 8.34}], "agreement": {"margin": 0.05, "all methods": {"on_each_member's_sign": {"agree": 6, "disagree": 0}, "on_each_pair's_order": {"agree": 10, "disagree": 2, "too_close_to_tell": 3}}, "PBE0-D3(BJ) against ωB97M-V": {"on_each_member's_sign": {"agree": 6, "disagree": 0}, "on_each_pair's_order": {"agree": 12, "disagree": 0, "too_close_to_tell": 3}, "mean_difference": 0.223, "mean_absolute_difference_as_percent_of_the_mean_size": 2.8, "mean_absolute_difference_in_changes_between_members_as_percent_of_their_mean_size": 24.3}, "r²SCAN-D4 against ωB97M-V": {"on_each_member's_sign": {"agree": 6, "disagree": 0}, "on_each_pair's_order": {"agree": 11, "disagree": 0, "too_close_to_tell": 4}, "mean_difference": 0.333, "mean_absolute_difference_as_percent_of_the_mean_size": 4.3, "mean_absolute_difference_in_changes_between_members_as_percent_of_their_mean_size": 42.8}, "B2GP-PLYP-D3(BJ) against ωB97M-V": {"on_each_member's_sign": {"agree": 6, "disagree": 0}, "on_each_pair's_order": {"agree": 11, "disagree": 1, "too_close_to_tell": 3}, "mean_difference": 0.187, "mean_absolute_difference_as_percent_of_the_mean_size": 2.4, "mean_absolute_difference_in_changes_between_members_as_percent_of_their_mean_size": 40.4}, "CCSD(T) against ωB97M-V": {"on_each_member's_sign": {"agree": 5, "disagree": 0}, "on_each_pair's_order": {"agree": 8, "disagree": 0, "too_close_to_tell": 2}, "mean_difference": 0.13, "mean_absolute_difference_as_percent_of_the_mean_size": 1.7, "mean_absolute_difference_in_changes_between_members_as_percent_of_their_mean_size": 24.2}}}, {"quantity": "the adiabatic ionisation energy, in eV", "methods_and_checks": ["Single points in PySCF, in a triple-zeta basis with diffuse functions (quadruple zeta for CCSD(T)), on ωB97X-D3(BJ) structures, with a shared spin–orbit shift and, unless the value is vertical, zero-point energy. A member may never have been made. Each ion has the lowest form that any start reached. Other isomers weren't searched for, and may lie lower. The check that follows covers only the members that are marked as within it. On 23 measured adiabatic ionisation energies of transition metals' compounds (small oxides, carbonyls, Cp compounds and three monofluorides), ωB97M-V is off by a mean of 0.22 eV (2.9%), which passes the limit of 5% that was set beforehand, as do its trends."], "members": [{"member": "MoH", "ωB97M-V": 7.48, "PBE0-D3(BJ)": 7.71, "r²SCAN-D4": 7.92, "B2GP-PLYP-D3(BJ)": 7.56, "CCSD(T)": 7.65}, {"member": "MoH(CO)", "ωB97M-V": 6.98, "PBE0-D3(BJ)": 7.11, "r²SCAN-D4": 7.2, "B2GP-PLYP-D3(BJ)": 7.01, "CCSD(T)": 7.06}, {"member": "MoH(CO)2", "note": "The quintet of MoH(CO)2⁺ lies too close to its triplet to be sure of its spin.", "ωB97M-V": 7.27, "PBE0-D3(BJ)": 7.51, "r²SCAN-D4": 7.65, "B2GP-PLYP-D3(BJ)": 7.63, "CCSD(T)": 7.51}, {"member": "MoH(CO)3", "ωB97M-V": 7.09, "PBE0-D3(BJ)": 7.23, "r²SCAN-D4": 7.38, "B2GP-PLYP-D3(BJ)": 7.24, "CCSD(T)": 7.15}, {"member": "MoH(CO)4", "ωB97M-V": 7.12, "PBE0-D3(BJ)": 7.34, "r²SCAN-D4": 7.48, "B2GP-PLYP-D3(BJ)": 7.32, "CCSD(T)": 7.22}, {"member": "MoH(CO)5", "ωB97M-V": 7.17, "PBE0-D3(BJ)": 7.32, "r²SCAN-D4": 7.47, "B2GP-PLYP-D3(BJ)": 7.28}], "agreement": {"margin": 0.05, "all methods": {"on_each_member's_sign": {"agree": 6, "disagree": 0}, "on_each_pair's_order": {"agree": 11, "disagree": 1, "too_close_to_tell": 3}}, "PBE0-D3(BJ) against ωB97M-V": {"on_each_member's_sign": {"agree": 6, "disagree": 0}, "on_each_pair's_order": {"agree": 13, "disagree": 0, "too_close_to_tell": 2}, "mean_difference": 0.185, "mean_absolute_difference_as_percent_of_the_mean_size": 2.6, "mean_absolute_difference_in_changes_between_members_as_percent_of_their_mean_size": 28.8}, "r²SCAN-D4 against ωB97M-V": {"on_each_member's_sign": {"agree": 6, "disagree": 0}, "on_each_pair's_order": {"agree": 13, "disagree": 0, "too_close_to_tell": 2}, "mean_difference": 0.332, "mean_absolute_difference_as_percent_of_the_mean_size": 4.6, "mean_absolute_difference_in_changes_between_members_as_percent_of_their_mean_size": 46.3}, "B2GP-PLYP-D3(BJ) against ωB97M-V": {"on_each_member's_sign": {"agree": 6, "disagree": 0}, "on_each_pair's_order": {"agree": 11, "disagree": 1, "too_close_to_tell": 3}, "mean_difference": 0.155, "mean_absolute_difference_as_percent_of_the_mean_size": 2.2, "mean_absolute_difference_in_changes_between_members_as_percent_of_their_mean_size": 66.3}, "CCSD(T) against ωB97M-V": {"on_each_member's_sign": {"agree": 5, "disagree": 0}, "on_each_pair's_order": {"agree": 9, "disagree": 0, "too_close_to_tell": 1}, "mean_difference": 0.13, "mean_absolute_difference_as_percent_of_the_mean_size": 1.8, "mean_absolute_difference_in_changes_between_members_as_percent_of_their_mean_size": 38.1}}}, {"quantity": "the adiabatic electron affinity, in eV", "methods_and_checks": ["Single points in PySCF, in a triple-zeta basis with diffuse functions (quadruple zeta for CCSD(T)), on ωB97X-D3(BJ) structures, with a shared spin–orbit shift and, unless the value is vertical, zero-point energy. A member may never have been made. Each ion has the lowest form that any start reached. Other isomers weren't searched for, and may lie lower. The check that follows covers only the members that are marked as within it. On 36 measured adiabatic electron affinities of transition metals' compounds (mostly oxides and carbonyls, with only two halides), ωB97M-V is off by a mean of 0.20 eV (9.8%), which passes the limit of 12% that was set beforehand, as do its trends."], "members": [{"member": "MoH", "note": "The methods disagree on the spin of MoH⁻: the septet is lower in PBE0-D3(BJ) and r²SCAN-D4, by up to 0.05 eV. The relaxed MoH⁻ is taken as the quintet in every method. In the reference determinant of CCSD(T), MoH⁻ is a mixture of spins (⟨S²⟩ is 6.57, against 6.00 for a pure quintet), which makes CCSD(T) and B2GP-PLYP-D3(BJ) less sure.", "ωB97M-V": 0.53, "PBE0-D3(BJ)": 0.35, "r²SCAN-D4": 0.36, "B2GP-PLYP-D3(BJ)": 0.41, "CCSD(T)": 0.57}, {"member": "MoH(CO)", "note": "The methods disagree on the spin of MoH(CO)⁻: the singlet is lower in B2GP-PLYP-D3(BJ), by up to 0.09 eV. The relaxed MoH(CO)⁻ is taken as the quintet in every method. In the reference determinant of B2GP-PLYP-D3(BJ), MoH(CO)⁻ is a mixture of spins (⟨S²⟩ is 6.49, against 6.00 for a pure quintet), which makes B2GP-PLYP-D3(BJ) less sure.", "ωB97M-V": 0.92, "PBE0-D3(BJ)": 1.08, "r²SCAN-D4": 1.14, "B2GP-PLYP-D3(BJ)": 0.89, "CCSD(T)": 1.07}, {"member": "MoH(CO)2", "note": "The methods disagree on the spin of MoH(CO)2⁻: the singlet is lower in B2GP-PLYP-D3(BJ), by up to 0.16 eV. The relaxed MoH(CO)2⁻ is taken as the triplet in every method.", "ωB97M-V": 1.52, "PBE0-D3(BJ)": 1.62, "r²SCAN-D4": 1.63, "B2GP-PLYP-D3(BJ)": 1.66, "CCSD(T)": 1.71}, {"member": "MoH(CO)3", "note": "ωB97M-V is 0.38 eV from CCSD(T) for this value, so the main value is unsure.", "ωB97M-V": 2.77, "PBE0-D3(BJ)": 2.95, "r²SCAN-D4": 3.01, "B2GP-PLYP-D3(BJ)": 3.22, "CCSD(T)": 3.15}, {"member": "MoH(CO)4", "ωB97M-V": 2.79, "PBE0-D3(BJ)": 2.94, "r²SCAN-D4": 3.06, "B2GP-PLYP-D3(BJ)": 3.16, "CCSD(T)": 3.03}, {"member": "MoH(CO)5", "ωB97M-V": 2.9, "PBE0-D3(BJ)": 3.17, "r²SCAN-D4": 3.31, "B2GP-PLYP-D3(BJ)": 3.35}], "agreement": {"margin": 0.05, "all methods": {"on_each_member's_sign": {"agree": 6, "disagree": 0}, "on_each_pair's_order": {"agree": 14, "disagree": 0, "too_close_to_tell": 1}}, "PBE0-D3(BJ) against ωB97M-V": {"on_each_member's_sign": {"agree": 6, "disagree": 0}, "on_each_pair's_order": {"agree": 14, "disagree": 0, "too_close_to_tell": 1}, "mean_difference": 0.113, "mean_absolute_difference_as_percent_of_the_mean_size": 9.1, "mean_absolute_difference_in_changes_between_members_as_percent_of_their_mean_size": 13.4}, "r²SCAN-D4 against ωB97M-V": {"on_each_member's_sign": {"agree": 6, "disagree": 0}, "on_each_pair's_order": {"agree": 14, "disagree": 0, "too_close_to_tell": 1}, "mean_difference": 0.18, "mean_absolute_difference_as_percent_of_the_mean_size": 12.4, "mean_absolute_difference_in_changes_between_members_as_percent_of_their_mean_size": 18.2}, "B2GP-PLYP-D3(BJ) against ωB97M-V": {"on_each_member's_sign": {"agree": 6, "disagree": 0}, "on_each_pair's_order": {"agree": 14, "disagree": 0, "too_close_to_tell": 1}, "mean_difference": 0.21, "mean_absolute_difference_as_percent_of_the_mean_size": 13.6, "mean_absolute_difference_in_changes_between_members_as_percent_of_their_mean_size": 24.2}, "CCSD(T) against ωB97M-V": {"on_each_member's_sign": {"agree": 5, "disagree": 0}, "on_each_pair's_order": {"agree": 9, "disagree": 0, "too_close_to_tell": 1}, "mean_difference": 0.2, "mean_absolute_difference_as_percent_of_the_mean_size": 11.7, "mean_absolute_difference_in_changes_between_members_as_percent_of_their_mean_size": 12.1}}}, {"quantity": "the peak of the total cross section for ionisation by electrons, in Å²", "methods_and_checks": ["The binary-encounter-Bethe (BEB) model, on PySCF's Hartree–Fock orbitals with its threshold moved to DFT's ionisation energy, or on G₀W₀'s levels from ωB97X-D3(BJ). Both have core potentials beyond Ne. On 1 measured peak cross section of a transition metal's compound, BEB on Hartree–Fock's levels is off by 0.30 Å² (2.0%), but that is too few to judge."], "members": [{"member": "MoH", "BEB on Hartree–Fock's levels": 6.71, "BEB on G₀W₀'s levels": 7.72}, {"member": "MoH(CO)", "BEB on Hartree–Fock's levels": 8.59, "BEB on G₀W₀'s levels": 9.86}, {"member": "MoH(CO)2", "BEB on Hartree–Fock's levels": 11.6, "BEB on G₀W₀'s levels": 13.6}, {"member": "MoH(CO)3", "BEB on Hartree–Fock's levels": 13.2, "BEB on G₀W₀'s levels": 15.5}, {"member": "MoH(CO)4", "BEB on Hartree–Fock's levels": 15.9, "BEB on G₀W₀'s levels": 18.7}, {"member": "MoH(CO)5", "BEB on Hartree–Fock's levels": 17.7, "BEB on G₀W₀'s levels": 21.1}], "agreement": {"BEB on G₀W₀'s levels against BEB on Hartree–Fock's levels": {"on_each_member's_sign": {"agree": 6, "disagree": 0}, "on_each_pair's_order": {"agree": 15, "disagree": 0}, "mean_difference": 2.13, "mean_absolute_difference_as_percent_of_the_mean_size": 17.3, "mean_absolute_difference_in_changes_between_members_as_percent_of_their_mean_size": 21.5}}}, {"quantity": "the mean static electronic polarisability, in Å³", "methods_and_checks": ["ωB97M-V without its VV10 term, in PySCF, with all electrons in x2c-TZVPPall and diffuse functions. The polarisability is the electronic part alone, from the dipole in small static fields. The check that follows covers only the members that are marked as within it. On 16 measured polarisabilities (of hydrides, halides, three metallocenes and OsO4), ωB97M-V is off by a mean of 0.31 Å³ (3.6%), which passes the limit of 6% that was set beforehand, as do its trends."], "members": [{"member": "MoH", "ωB97M-V": 10.1}, {"member": "MoH(CO)", "ωB97M-V": 11.0}, {"member": "MoH(CO)2", "ωB97M-V": 11.1}, {"member": "MoH(CO)3", "ωB97M-V": 14.0}, {"member": "MoH(CO)4", "ωB97M-V": 17.0}, {"member": "MoH(CO)5", "ωB97M-V": 18.8}]}]}